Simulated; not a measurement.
{"formula": "ThV2O7·2H2O", "space_group": "P-1", "property": "large polarons", "method": {"name": "r²SCAN, by Fröhlich's model and Feynman's solution of it, from the band masses, the Born charges and the vibrations at Γ", "program": "dft", "known_error": "In our tests on six simple semiconductors and halides, the electrons' coupling lay within 20% of the value that follows from measurements in five (listed by Devreese, arXiv:cond-mat/0004497) and was half of it in CuCl (whose measured phonon we took from memory), and holes, edges of d or f bands and compounds of Pb, Bi or Po weren't tested."}, "notes": ["Spin–orbit coupling is left out. Where an edge is made of the levels of Th, other than s levels, it can change that carrier's mass severalfold, and the other values change with the mass.", "Masses are in electron masses, at the polar phonons' energy from each band edge, and α is the Fröhlich coupling. The model leaves out short-range forces, which can trap a carrier whatever its α.", "Here k is in the reciprocal vectors of the cell that is given.", "The remaining notes are on the crystal's structure and ground state.", "In our tests on thirteen oxides of pentavalent V, the gap in r²SCAN was from 13% narrower than the measured one to 30% wider, and more often wider."], "caution": "Some of these results are doubtful; see the notes after them.", "structure": {"cell": {"a": 7.037, "b": 7.413, "c": 7.7, "alpha": 77.89, "beta": 74.78, "gamma": 85.45}, "sites": [["Th", "2i", 0.1451, 0.2551, 0.4153], ["V", "2i", 0.2277, 0.7926, 0.2071], ["V", "2i", 0.2925, 0.8371, 0.756], ["O", "2i", 0.1107, 0.5964, 0.3394], ["O", "2i", 0.1206, 0.9524, 0.3399], ["O", "2i", 0.1561, 0.702, 0.6846], ["O", "2i", 0.1681, 0.8438, 0.9912], ["O", "2i", 0.2013, 0.3169, 0.0656], ["O", "2i", 0.2936, 0.0445, 0.6225], ["O", "2i", 0.3135, 0.3964, 0.5915], ["O", "2i", 0.4664, 0.7733, 0.1785], ["O", "2i", 0.4773, 0.2515, 0.2587], ["H", "2i", 0.0972, 0.2866, 0.0164], ["H", "2i", 0.2694, 0.5141, 0.6314], ["H", "2i", 0.327, 0.284, 0.9854], ["H", "2i", 0.401, 0.3294, 0.6648]], "relaxed_in": "r²SCAN", "starting_structure": "a measured one from the Crystallography Open Database"}, "values": {"electron_frohlich_coupling": null, "electron_polaron_binding_meV": null, "electron_polaron_mass_m_e": null, "hole_frohlich_coupling": 5.52, "hole_polaron_binding_meV": null, "hole_polaron_mass_m_e": null, "mean_longitudinal_polar_phonon_meV": 60}, "ground_state": {"method": "r²SCAN", "program": "dft", "energy_above_hull_meV_per_atom": 0, "magnetic_order": "none"}, "notes_on_the_results": {"notes": ["ε∞ is 3.63 and ε₀ is 11.1, and 1/ε∞ − 1/ε₀, as a mean over directions, is 0.185. The longitudinal polar modes that screen most lie between 21 and 125 meV. One mean stands for them only roughly.", "Electrons, at the zone-boundary point k = (0.5, 0, 0.5): the conductivity mass is 3.2, and α uses ⟨√m⟩² = 4.6. Summed over the polar modes, α is 6.50, and with a mean phonon of 60 meV the length √(ħ/2mω) is 3.7 Å. The polaron is bound by 443 meV, and its mass is 140. With the band's anisotropy, the coupling is taken to add to the polaron's mass as α = 8.45 would in a round band. By direction and band, the masses run from about 1.5 to 17 or more, so one mass stands for them only roughly. The polaron's binding and mass are unsure, since so strongly coupled a carrier may well trap itself and hop, which a large polaron's model doesn't describe. None of these numbers for the electrons counts as a value, since in r²SCAN another valley at a point near k = (−0.07, 0.13, 0.31), or a flat stretch of the band, lies within 0.05 eV of their edge, and the model leaves that out.", "Holes, at a point near k = (0.3, 0.17, 0.43): the conductivity mass is 3.2, and α uses ⟨√m⟩² = 3.4. Summed over the polar modes, α is 5.52, and with a mean phonon of 61 meV the length √(ħ/2mω) is 4.3 Å. The polaron is bound by 369 meV, and its mass is 23. With the band's anisotropy, the coupling is taken to add to the polaron's mass as α = 6.11 would in a round band. By direction and band, the masses run from about 1.8 to 5.4 or more, so one mass stands for them only roughly. The polaron's binding and mass count as no value, since so strongly coupled a carrier may well trap itself and hop, which a large polaron's model doesn't describe."]}, "run_times": {"this_property": ["r²SCAN DFPT Γ-point phonons, permittivity and Born charges with their ground state (32 atoms, 36 k-points, further k-points of its own for the field's response): 2.5 min on 16 vCPUs (Intel Xeon).", "r²SCAN single point with band energies, 6 runs (32 atoms, 36 k-points): from 8 s (bands at 1 k-point) to 59 s (bands at 393 k-points) on 16 vCPUs (Intel Xeon), summing to 2.3 min.", "Together these used 78 vCPU-minutes."]}}